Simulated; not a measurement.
{"material": "amorphous Ga₀.₆Si₀.₄O₁.₀₃N₀.₄₄ on GaN", "family": "amorphous insulators on GaN and silicon carbide", "design": {"channel": "GaN", "host": "Ga", "guest": "Si", "share": 0.4, "nitrogen": 0.3}, "what": "one periodic stack of amorphous Ga₀.₆Si₀.₄O₁.₀₃N₀.₄₄ and GaN(0001), with two interfaces", "formula": "Ga153H18N147O62Si22", "method": "Quenched from the melt with the learned potential PET-MAD, and partly relaxed in r²SCAN with the channel's inner planes held. The barriers use this stack's line-up, HSE06 edges for the channel, and dielectric-dependent PBE0 edges for the vibrating glass. The channel is two mirrored halves, whose backs are capped with hydrogen and face each other across a gap.", "check_against_measurements": {"summary": "Barriers for holes were compared with 18 photoemission values from three groups, mostly of simple oxides on GaN. A change of insulator within one group's values was 0.63 eV off, against 1.03 eV for predicting no change, but among the metal oxides alone it was hardly better than predicting no change. Barriers for electrons failed the same check (1.6 eV off, no better than no change), and oxynitrides, the interface's own dipole and the other properties are unchecked.", "properties": {"barrier for holes": {"bar": "missed, with an error in a change of 0.63 eV, where 0.5 was allowed and predicting no change gives 1.03", "least_change_taken_as_resolved": "0.65 eV"}}, "failed": {"barrier for electrons": "an error in a change of 1.63 eV, against a bar of 0.50 and 1.60 for predicting no change"}}, "known_limit": "Against 12 measured cases on GaN and SiC, ten of this method's conduction edges were within about 0.8 eV, as often high as low. MgO's was about 3 eV too low, and that of an oxide of Al and Ti 1.5 eV too high. So a change in the barrier for electrons between insulators was no better than predicting none.", "caveats": ["By our own rule, a cell is partly crystallised if its cations' strongest Bragg peak is over half a perfect crystal's. Glassy ones have 0.15 to 0.4 of it, and some lie between.", "The hybrid's gaps of these glasses can miss those of real films by about 2 eV either way. Silica's is 9.9 eV against a measured 8.9 (Afanas'ev and Stesmans, 2000), and MgO's barriers on GaN are 2.3 eV for holes and 0.1 for electrons, against a measured 1.2 and 2.8 (Supardan and colleagues, 2019)."], "against_photoemission": "This very pair wasn't compared. In the check's Ga₂O₃ on GaN, the insulator's conduction edge over the channel's valence edge is 0.38 eV below one group's measured value, and the barrier for holes is within 0.1 eV of one group's measured value. Nitrogen moves the valence edge, and this design may miss by another amount.", "quench_ps": 13.8, "partly_crystallised": false, "strongest_bragg_peak_of_the_cations": 0.397, "barriers_ev": {"electrons": 1.101, "holes": 0.567}, "r2scan_gap_at_one_k_point_ev": 0.52, "largest_force_left_ev_angstrom": 0.062, "structure_from_learned_potential": {"lattice_angstrom": [[9.567, 5.524, 0.0], [-9.567, 5.524, 0.0], [0.0, 0.0, 48.214]], "sites_fractional": [["Ga", 0.9996, 0.511, 0.5825], ["Ga", 0.1727, 0.8449, 0.5827], ["Ga", 0.0014, 0.008, 0.5824], ["Ga", 0.1618, 0.34, 0.5829], ["Ga", 0.3326, 0.6726, 0.5807], ["Ga", 0.3326, 0.1784, 0.58], ["Ga", 0.5008, 0.5109, 0.5798], ["Ga", 0.6697, 0.8407, 0.58], ["Ga", 0.4991, 0.0053, 0.5787], ["Ga", 0.665, 0.3385, 0.5798], ["Ga", 0.8365, 0.6749, 0.5824], ["Ga", 0.8319, 0.1726, 0.5833], ["N", 0.1673, 0.6758, 0.5686], ["N", 0.333, 0.011, 0.5679], ["N", 0.1659, 0.1765, 0.5685], ["N", 0.3296, 0.5034, 0.5685], ["N", 0.5002, 0.837, 0.568], ["N", 0.5002, 0.3426, 0.5679], ["N", 0.6702, 0.6735, 0.5679], ["N", 0.8356, 0.0091, 0.5684], ["N", 0.6677, 0.1728, 0.5681], ["N", 0.8319, 0.506, 0.5686], ["N", 0.0036, 0.8404, 0.569], ["N", 0.9976, 0.3411, 0.5694], ["Ga", 0.1662, 0.6677, 0.5281], ["Ga", 0.3321, 0.0007, 0.5275], ["Ga", 0.1659, 0.1678, 0.528], ["Ga", 0.332, 0.4996, 0.5279], ["Ga", 0.5, 0.833, 0.5275], ["Ga", 0.5001, 0.3343, 0.5273], ["Ga", 0.668, 0.6675, 0.5276], ["Ga", 0.8343, 0.0018, 0.5281], ["Ga", 0.6681, 0.1677, 0.5277], ["Ga", 0.8339, 0.5013, 0.528], ["Ga", 0.0006, 0.8342, 0.5285], ["Ga", 0.9996, 0.3341, 0.5287], ["N", 0.0, 0.5, 0.5148], ["N", 0.1667, 0.8333, 0.5148], ["N", 0.0, 0.0, 0.5148], ["N", 0.1667, 0.3333, 0.5148], ["N", 0.3333, 0.6667, 0.5148], ["N", 0.3333, 0.1667, 0.5148], ["N", 0.5, 0.5, 0.5148], ["N", 0.6667, 0.8333, 0.5148], ["N", 0.5, 0.0, 0.5148], ["N", 0.6667, 0.3333, 0.5148], ["N", 0.8333, 0.6667, 0.5148], ["N", 0.8333, 0.1667, 0.5148], ["Ga", 0.0, 0.5, 0.4742], ["Ga", 0.1667, 0.8333, 0.4742], ["Ga", 0.0, 0.0, 0.4742], ["Ga", 0.1667, 0.3333, 0.4742], ["Ga", 0.3333, 0.6667, 0.4742], ["Ga", 0.3333, 0.1667, 0.4742], ["Ga", 0.5, 0.5, 0.4742], ["Ga", 0.6667, 0.8333, 0.4742], ["Ga", 0.5, 0.0, 0.4742], ["Ga", 0.6667, 0.3333, 0.4742], ["Ga", 0.8333, 0.6667, 0.4742], ["Ga", 0.8333, 0.1667, 0.4742], ["N", 0.1667, 0.6667, 0.4609], ["N", 0.3333, 1.0, 0.4609], ["N", 0.1667, 0.1667, 0.4609], ["N", 0.3333, 0.5, 0.4609], ["N", 0.5, 0.8333, 0.4609], ["N", 0.5, 0.3333, 0.4609], ["N", 0.6667, 0.6667, 0.4609], ["N", 0.8333, 1.0, 0.4609], ["N", 0.6667, 0.1667, 0.4609], ["N", 0.8333, 0.5, 0.4609], ["N", 0.0, 0.8333, 0.4609], ["N", 1.0, 0.3333, 0.4609], ["Ga", 0.1667, 0.6667, 0.4203], ["Ga", 0.3333, 1.0, 0.4203], ["Ga", 0.1667, 0.1667, 0.4203], ["Ga", 0.3333, 0.5, 0.4203], ["Ga", 0.5, 0.8333, 0.4203], ["Ga", 0.5, 0.3333, 0.4203], ["Ga", 0.6667, 0.6667, 0.4203], ["Ga", 0.8333, 1.0, 0.4203], ["Ga", 0.6667, 0.1667, 0.4203], ["Ga", 0.8333, 0.5, 0.4203], ["Ga", 0.0, 0.8333, 0.4203], ["Ga", 1.0, 0.3333, 0.4203], ["N", 0.0, 0.5, 0.4071], ["N", 0.1667, 0.8333, 0.4071], ["N", 0.0, 0.0, 0.4071], ["N", 0.1667, 0.3333, 0.4071], ["N", 0.3333, 0.6667, 0.4071], ["N", 0.3333, 0.1667, 0.4071], ["N", 0.5, 0.5, 0.4071], ["N", 0.6667, 0.8333, 0.4071], ["N", 0.5, 0.0, 0.4071], ["N", 0.6667, 0.3333, 0.4071], ["N", 0.8333, 0.6667, 0.4071], ["N", 0.8333, 0.1667, 0.4071], ["Ga", 0.0, 0.5, 0.3665], ["Ga", 0.1667, 0.8333, 0.3665], ["Ga", 0.0, 0.0, 0.3665], ["Ga", 0.1667, 0.3333, 0.3665], ["Ga", 0.3333, 0.6667, 0.3665], ["Ga", 0.3333, 0.1667, 0.3665], ["Ga", 0.5, 0.5, 0.3665], ["Ga", 0.6667, 0.8333, 0.3665], ["Ga", 0.5, 0.0, 0.3665], ["Ga", 0.6667, 0.3333, 0.3665], ["Ga", 0.8333, 0.6667, 0.3665], ["Ga", 0.8333, 0.1667, 0.3665], ["N", 0.1667, 0.6667, 0.3532], ["N", 0.3333, 1.0, 0.3532], ["N", 0.1667, 0.1667, 0.3532], ["N", 0.3333, 0.5, 0.3532], ["N", 0.5, 0.8333, 0.3532], ["N", 0.5, 0.3333, 0.3532], ["N", 0.6667, 0.6667, 0.3532], ["N", 0.8333, 1.0, 0.3532], ["N", 0.6667, 0.1667, 0.3532], ["N", 0.8333, 0.5, 0.3532], ["N", 0.0, 0.8333, 0.3532], ["N", 1.0, 0.3333, 0.3532], ["H", 0.3333, 1.0, 0.332], ["H", 0.1667, 0.1667, 0.332], ["H", 0.3333, 0.5, 0.332], ["H", 0.5, 0.8333, 0.332], ["H", 0.6667, 0.6667, 0.332], ["H", 0.6667, 0.1667, 0.332], ["H", 0.8333, 0.5, 0.332], ["H", 0.0, 0.8333, 0.332], ["H", 1.0, 0.3333, 0.332], ["Ga", 0.0027, 0.4978, 0.9974], ["Ga", 0.1687, 0.8348, 0.0014], ["Ga", 0.005, 0.001, 0.0035], ["Ga", 0.166, 0.3248, 0.0006], ["Ga", 0.334, 0.6593, 0.001], ["Ga", 0.3334, 0.1599, 0.0004], ["Ga", 0.5048, 0.4912, 0.0018], ["Ga", 0.6593, 0.8203, 0.9946], ["Ga", 0.4988, 0.9939, 0.9986], ["Ga", 0.677, 0.3275, 0.0031], ["Ga", 0.8416, 0.6645, 0.9962], ["Ga", 0.8363, 0.1588, 0.9986], ["N", 0.1667, 0.6633, 0.012], ["N", 0.3361, 0.9958, 0.0148], ["N", 0.173, 0.167, 0.0154], ["N", 0.3359, 0.4927, 0.0134], ["N", 0.502, 0.8272, 0.0122], ["N", 0.5061, 0.3263, 0.0141], ["N", 0.6728, 0.6643, 0.0109], ["N", 0.8272, 0.9887, 0.0115], ["N", 0.6692, 0.1559, 0.0132], ["N", 0.8405, 0.5008, 0.0127], ["N", 0.0, 0.8298, 0.0139], ["N", 0.9989, 0.3309, 0.0127], ["Ga", 0.1662, 0.6659, 0.0534], ["Ga", 0.3342, 0.9999, 0.0543], ["Ga", 0.1683, 0.1675, 0.0549], ["Ga", 0.3335, 0.4987, 0.0539], ["Ga", 0.5014, 0.8332, 0.053], ["Ga", 0.5002, 0.3319, 0.0543], ["Ga", 0.6689, 0.6681, 0.0525], ["Ga", 0.8309, 0.998, 0.053], ["Ga", 0.6666, 0.1641, 0.0538], ["Ga", 0.8354, 0.5017, 0.0535], ["Ga", 0.9996, 0.8321, 0.054], ["Ga", 0.9993, 0.3333, 0.0533], ["N", 0.0, 0.5, 0.0671], ["N", 0.1667, 0.8333, 0.0671], ["N", 0.0, 0.0, 0.0671], ["N", 0.1667, 0.3333, 0.0671], ["N", 0.3333, 0.6667, 0.0671], ["N", 0.3333, 0.1667, 0.0671], ["N", 0.5, 0.5, 0.0671], ["N", 0.6667, 0.8333, 0.0671], ["N", 0.5, 0.0, 0.0671], ["N", 0.6667, 0.3333, 0.0671], ["N", 0.8333, 0.6667, 0.0671], ["N", 0.8333, 0.1667, 0.0671], ["Ga", 0.0, 0.5, 0.1077], ["Ga", 0.1667, 0.8333, 0.1077], ["Ga", 0.0, 0.0, 0.1077], ["Ga", 0.1667, 0.3333, 0.1077], ["Ga", 0.3333, 0.6667, 0.1077], ["Ga", 0.3333, 0.1667, 0.1077], ["Ga", 0.5, 0.5, 0.1077], ["Ga", 0.6667, 0.8333, 0.1077], ["Ga", 0.5, 0.0, 0.1077], ["Ga", 0.6667, 0.3333, 0.1077], ["Ga", 0.8333, 0.6667, 0.1077], ["Ga", 0.8333, 0.1667, 0.1077], ["N", 0.1667, 0.6667, 0.121], ["N", 0.3333, 1.0, 0.121], ["N", 0.1667, 0.1667, 0.121], ["N", 0.3333, 0.5, 0.121], ["N", 0.5, 0.8333, 0.121], ["N", 0.5, 0.3333, 0.121], ["N", 0.6667, 0.6667, 0.121], ["N", 0.8333, 1.0, 0.121], ["N", 0.6667, 0.1667, 0.121], ["N", 0.8333, 0.5, 0.121], ["N", 0.0, 0.8333, 0.121], ["N", 1.0, 0.3333, 0.121], ["Ga", 0.1667, 0.6667, 0.1616], ["Ga", 0.3333, 1.0, 0.1616], ["Ga", 0.1667, 0.1667, 0.1616], ["Ga", 0.3333, 0.5, 0.1616], ["Ga", 0.5, 0.8333, 0.1616], ["Ga", 0.5, 0.3333, 0.1616], ["Ga", 0.6667, 0.6667, 0.1616], ["Ga", 0.8333, 1.0, 0.1616], ["Ga", 0.6667, 0.1667, 0.1616], ["Ga", 0.8333, 0.5, 0.1616], ["Ga", 0.0, 0.8333, 0.1616], ["Ga", 1.0, 0.3333, 0.1616], ["N", 0.0, 0.5, 0.1749], ["N", 0.1667, 0.8333, 0.1749], ["N", 0.0, 0.0, 0.1749], ["N", 0.1667, 0.3333, 0.1749], ["N", 0.3333, 0.6667, 0.1749], ["N", 0.3333, 0.1667, 0.1749], ["N", 0.5, 0.5, 0.1749], ["N", 0.6667, 0.8333, 0.1749], ["N", 0.5, 0.0, 0.1749], ["N", 0.6667, 0.3333, 0.1749], ["N", 0.8333, 0.6667, 0.1749], ["N", 0.8333, 0.1667, 0.1749], ["Ga", 0.0, 0.5, 0.2155], ["Ga", 0.1667, 0.8333, 0.2155], ["Ga", 0.0, 0.0, 0.2155], ["Ga", 0.1667, 0.3333, 0.2155], ["Ga", 0.3333, 0.6667, 0.2155], ["Ga", 0.3333, 0.1667, 0.2155], ["Ga", 0.5, 0.5, 0.2155], ["Ga", 0.6667, 0.8333, 0.2155], ["Ga", 0.5, 0.0, 0.2155], ["Ga", 0.6667, 0.3333, 0.2155], ["Ga", 0.8333, 0.6667, 0.2155], ["Ga", 0.8333, 0.1667, 0.2155], ["N", 0.1667, 0.6667, 0.2287], ["N", 0.3333, 1.0, 0.2287], ["N", 0.1667, 0.1667, 0.2287], ["N", 0.3333, 0.5, 0.2287], ["N", 0.5, 0.8333, 0.2287], ["N", 0.5, 0.3333, 0.2287], ["N", 0.6667, 0.6667, 0.2287], ["N", 0.8333, 1.0, 0.2287], ["N", 0.6667, 0.1667, 0.2287], ["N", 0.8333, 0.5, 0.2287], ["N", 0.0, 0.8333, 0.2287], ["N", 1.0, 0.3333, 0.2287], ["H", 0.3333, 1.0, 0.2499], ["H", 0.1667, 0.1667, 0.2499], ["H", 0.3333, 0.5, 0.2499], ["H", 0.5, 0.8333, 0.2499], ["H", 0.6667, 0.6667, 0.2499], ["H", 0.6667, 0.1667, 0.2499], ["H", 0.8333, 0.5, 0.2499], ["H", 0.0, 0.8333, 0.2499], ["H", 1.0, 0.3333, 0.2499], ["O", 0.3355, 0.6865, 0.83], ["O", 0.6399, 0.9039, 0.7133], ["N", 0.8409, 0.6833, 0.6226], ["O", 0.3291, 0.7421, 0.9138], ["O", 0.5018, 0.55, 0.618], ["Si", 0.3314, 0.9996, 0.9503], ["O", 0.8204, 0.0741, 0.8734], ["O", 0.697, 0.3243, 0.9643], ["O", 0.0808, 0.7264, 0.9177], ["O", 0.3507, 0.51, 0.6737], ["O", 0.4864, 0.0088, 0.6161], ["Ga", 0.5201, 0.339, 0.7413], ["Si", 0.4853, 0.056, 0.7706], ["N", 0.3564, 0.1548, 0.9617], ["O", 0.6105, 0.6257, 0.7198], ["Si", 0.0, 0.9848, 0.686], ["O", 0.3239, 0.1491, 0.8434], ["Ga", 0.2172, 0.0852, 0.7604], ["Si", 0.0535, 0.8058, 0.7859], ["Si", 0.9227, 0.2282, 0.8868], ["N", 0.3116, 0.4799, 0.87], ["O", 0.8952, 0.2738, 0.8126], ["O", 0.3143, 0.6563, 0.6193], ["N", 0.9292, 0.9459, 0.7184], ["O", 0.9863, 0.3437, 0.8625], ["Ga", 0.4604, 0.8207, 0.9421], ["Si", 0.9526, 0.606, 0.936], ["Ga", 0.8451, 0.5277, 0.6414], ["Si", 0.9962, 0.3531, 0.7298], ["Si", 0.8055, 0.8691, 0.7867], ["O", 0.9295, 0.8349, 0.795], ["O", 0.3483, 0.8512, 0.6618], ["Ga", 0.6596, 0.0624, 0.7326], ["Ga", 0.144, 0.3296, 0.7817], ["N", 0.9217, 0.9422, 0.9202], ["O", 0.1406, 0.8977, 0.7595], ["O", 0.7081, 0.8651, 0.8111], ["O", 0.2148, 0.116, 0.7971], ["O", 0.5882, 0.9808, 0.9014], ["O", 0.0676, 0.8982, 0.6729], ["Si", 0.2424, 0.3554, 0.8958], ["Ga", 0.4897, 0.1998, 0.6946], ["N", 0.6637, 0.1641, 0.7662], ["N", 0.8874, 0.1826, 0.7239], ["O", 0.6327, 0.6886, 0.6717], ["O", 0.0458, 0.5504, 0.8293], ["N", 0.1336, 0.1912, 0.7464], ["O", 0.8548, 0.9394, 0.6687], ["Si", 0.0211, 0.3926, 0.8303], ["O", 0.8361, 0.5844, 0.676], ["Ga", 0.5239, 0.3036, 0.9525], ["O", 0.3124, 0.2544, 0.8908], ["Ga", 0.018, 0.8556, 0.6361], ["Ga", 0.6738, 0.1671, 0.6486], ["Si", 0.9446, 0.079, 0.7397], ["N", 0.6051, 0.7754, 0.9522], ["N", 0.8681, 0.0329, 0.7717], ["Ga", 0.743, 0.8, 0.9241], ["O", 0.5208, 0.465, 0.9634], ["O", 0.1357, 0.313, 0.9629], ["Ga", 0.7991, 0.151, 0.7862], ["O", 0.4146, 0.1491, 0.7532], ["Si", 0.5686, 0.6223, 0.753], ["Ga", 0.9801, 0.3559, 0.6378], ["Ga", 0.6021, 0.1535, 0.9014], ["N", 0.4672, 0.1412, 0.6558], ["O", 0.7132, 0.7482, 0.7641], ["Si", 0.3739, 0.7461, 0.7442], ["Ga", 0.8386, 0.3117, 0.9447], ["Ga", 0.734, 0.8154, 0.7026], ["N", 0.8904, 0.6855, 0.9577], ["O", 0.1573, 0.4107, 0.7103], ["O", 0.438, 0.6486, 0.7573], ["O", 0.8404, 0.5085, 0.9125], ["O", 0.3464, 0.23, 0.6196], ["Ga", 0.4925, 0.5782, 0.9397], ["Ga", 0.3323, 0.5112, 0.6347], ["Si", 0.0525, 0.5616, 0.7574], ["Ga", 0.0067, 0.8761, 0.9464], ["N", 0.1572, 0.3475, 0.625], ["N", 0.0038, 0.4922, 0.9533], ["Ga", 0.7873, 0.9992, 0.6401], ["N", 0.0162, 0.0152, 0.6214], ["O", 0.638, 0.9946, 0.6609], ["Ga", 0.1492, 0.1803, 0.6373], ["Ga", 0.4919, 0.8883, 0.6891], ["O", 0.534, 0.0658, 0.7049], ["Ga", 0.5174, 0.5071, 0.6884], ["N", 0.0659, 0.2594, 0.9062], ["O", 0.3276, 0.6337, 0.9628], ["O", 0.1676, 0.863, 0.8147], ["N", 0.9657, 0.4893, 0.7255], ["Ga", 0.547, 0.793, 0.8307], ["Si", 0.425, 0.2444, 0.8694], ["Ga", 0.18, 0.6825, 0.639], ["Si", 0.4955, 0.2877, 0.6373], ["O", 0.3129, 0.4622, 0.9234], ["Si", 0.3677, 0.9685, 0.6396], ["O", 0.5728, 0.295, 0.9168], ["Si", 0.6524, 0.9565, 0.8725], ["O", 0.5527, 0.4165, 0.8674], ["O", 0.6878, 0.8417, 0.6182], ["Ga", 0.6699, 0.4748, 0.9012], ["N", 0.1784, 0.4001, 0.8178], ["N", 0.4637, 0.971, 0.9598], ["N", 0.9981, 0.5243, 0.6224], ["O", 0.2151, 0.6762, 0.7556], ["N", 0.8281, 0.1768, 0.6236], ["O", 0.1465, 0.5572, 0.6683], ["O", 0.42, 0.0511, 0.8015], ["O", 0.043, 0.0347, 0.9667], ["Si", 0.2879, 0.0517, 0.8164], ["Ga", 0.2197, 0.2734, 0.7109], ["Si", 0.2376, 0.8108, 0.9035], ["O", 0.4899, 0.5921, 0.8309], ["O", 0.5294, 0.469, 0.7646], ["O", 0.8503, 0.1611, 0.959], ["O", 0.1772, 0.8801, 0.9632], ["N", 0.1947, 0.8596, 0.6236], ["N", 0.3593, 0.7128, 0.7085], ["O", 0.12, 0.1562, 0.6788], ["Ga", 0.9985, 0.1326, 0.94], ["O", 0.8201, 0.3381, 0.6648], ["Ga", 0.8291, 0.4562, 0.6996], ["O", 0.5784, 0.9647, 0.8441], ["Si", 0.3189, 0.5252, 0.8361], ["N", 0.4621, 0.9133, 0.754], ["Si", 0.2542, 0.5636, 0.6921], ["Ga", 0.1759, 0.479, 0.9461], ["O", 0.6489, 0.3446, 0.7143], ["O", 0.8086, 0.2505, 0.907], ["Ga", 0.5174, 0.5842, 0.8732], ["O", 0.2196, 0.8135, 0.8705], ["N", 0.0487, 0.4015, 0.7633], ["O", 0.5397, 0.4137, 0.6581], ["O", 0.3068, 0.9714, 0.9165], ["Ga", 0.1893, 0.722, 0.8385], ["O", 0.512, 0.1637, 0.8717], ["N", 0.6185, 0.612, 0.9081], ["O", 0.9927, 0.6408, 0.7774], ["N", 0.4063, 0.3181, 0.708], ["O", 0.6168, 0.7916, 0.8696], ["Ga", 0.6763, 0.6836, 0.6357], ["O", 0.641, 0.3375, 0.6189]]}, "structure_after_r2scan": {"lattice_angstrom": [[9.567, 5.524, 0.0], [-9.567, 5.524, 0.0], [0.0, 0.0, 48.214]], "sites_fractional": [["Ga", 0.9995, 0.5089, 0.5831], ["Ga", 0.1729, 0.8437, 0.5833], ["Ga", 0.0024, 0.0073, 0.5828], ["Ga", 0.1614, 0.3384, 0.5839], ["Ga", 0.3325, 0.6714, 0.5816], ["Ga", 0.3334, 0.1778, 0.5805], ["Ga", 0.5001, 0.5098, 0.5804], ["Ga", 0.6694, 0.8397, 0.5804], ["Ga", 0.4986, 0.0037, 0.5791], ["Ga", 0.6657, 0.3387, 0.5803], ["Ga", 0.8361, 0.6751, 0.5824], ["Ga", 0.8308, 0.1707, 0.5843], ["N", 0.1673, 0.6744, 0.569], ["N", 0.3331, 0.0103, 0.5681], ["N", 0.1671, 0.1764, 0.5687], ["N", 0.329, 0.5024, 0.5689], ["N", 0.4997, 0.8356, 0.5682], ["N", 0.5009, 0.3422, 0.5681], ["N", 0.6692, 0.6725, 0.5679], ["N", 0.8357, 0.0084, 0.5687], ["N", 0.6673, 0.1721, 0.5686], ["N", 0.8327, 0.5058, 0.5688], ["N", 0.0042, 0.84, 0.5691], ["N", 0.9971, 0.3391, 0.5699], ["Ga", 0.1664, 0.6677, 0.5284], ["Ga", 0.3321, 0.0007, 0.5277], ["Ga", 0.1662, 0.1681, 0.5282], ["Ga", 0.3317, 0.4995, 0.5282], ["Ga", 0.4998, 0.8327, 0.5277], ["Ga", 0.5001, 0.3344, 0.5276], ["Ga", 0.6677, 0.6674, 0.5277], ["Ga", 0.8344, 0.0019, 0.5284], ["Ga", 0.6681, 0.1677, 0.528], ["Ga", 0.834, 0.5013, 0.5282], ["Ga", 0.0008, 0.8343, 0.5286], ["Ga", 0.9996, 0.3339, 0.529], ["N", 0.0, 0.5, 0.5148], ["N", 0.1667, 0.8333, 0.5148], ["N", 0.0, 0.0, 0.5148], ["N", 0.1667, 0.3333, 0.5148], ["N", 0.3333, 0.6667, 0.5148], ["N", 0.3333, 0.1667, 0.5148], ["N", 0.5, 0.5, 0.5148], ["N", 0.6667, 0.8333, 0.5148], ["N", 0.5, 0.0, 0.5148], ["N", 0.6667, 0.3333, 0.5148], ["N", 0.8333, 0.6667, 0.5148], ["N", 0.8333, 0.1667, 0.5148], ["Ga", 0.0, 0.5, 0.4742], ["Ga", 0.1667, 0.8333, 0.4742], ["Ga", 0.0, 0.0, 0.4742], ["Ga", 0.1667, 0.3333, 0.4742], ["Ga", 0.3333, 0.6667, 0.4742], ["Ga", 0.3333, 0.1667, 0.4742], ["Ga", 0.5, 0.5, 0.4742], ["Ga", 0.6667, 0.8333, 0.4742], ["Ga", 0.5, 0.0, 0.4742], ["Ga", 0.6667, 0.3333, 0.4742], ["Ga", 0.8333, 0.6667, 0.4742], ["Ga", 0.8333, 0.1667, 0.4742], ["N", 0.1667, 0.6667, 0.4609], ["N", 0.3333, 1.0, 0.4609], ["N", 0.1667, 0.1667, 0.4609], ["N", 0.3333, 0.5, 0.4609], ["N", 0.5, 0.8333, 0.4609], ["N", 0.5, 0.3333, 0.4609], ["N", 0.6667, 0.6667, 0.4609], ["N", 0.8333, 1.0, 0.4609], ["N", 0.6667, 0.1667, 0.4609], ["N", 0.8333, 0.5, 0.4609], ["N", 0.0, 0.8333, 0.4609], ["N", 1.0, 0.3333, 0.4609], ["Ga", 0.1667, 0.6667, 0.4203], ["Ga", 0.3333, 1.0, 0.4203], ["Ga", 0.1667, 0.1667, 0.4203], ["Ga", 0.3333, 0.5, 0.4203], ["Ga", 0.5, 0.8333, 0.4203], ["Ga", 0.5, 0.3333, 0.4203], ["Ga", 0.6667, 0.6667, 0.4203], ["Ga", 0.8333, 1.0, 0.4203], ["Ga", 0.6667, 0.1667, 0.4203], ["Ga", 0.8333, 0.5, 0.4203], ["Ga", 0.0, 0.8333, 0.4203], ["Ga", 1.0, 0.3333, 0.4203], ["N", 0.0, 0.5, 0.4071], ["N", 0.1667, 0.8333, 0.4071], ["N", 0.0, 0.0, 0.4071], ["N", 0.1667, 0.3333, 0.4071], ["N", 0.3333, 0.6667, 0.4071], ["N", 0.3333, 0.1667, 0.4071], ["N", 0.5, 0.5, 0.4071], ["N", 0.6667, 0.8333, 0.4071], ["N", 0.5, 0.0, 0.4071], ["N", 0.6667, 0.3333, 0.4071], ["N", 0.8333, 0.6667, 0.4071], ["N", 0.8333, 0.1667, 0.4071], ["Ga", 0.0, 0.5, 0.3665], ["Ga", 0.1667, 0.8333, 0.3665], ["Ga", 0.0, 0.0, 0.3665], ["Ga", 0.1667, 0.3333, 0.3665], ["Ga", 0.3333, 0.6667, 0.3665], ["Ga", 0.3333, 0.1667, 0.3665], ["Ga", 0.5, 0.5, 0.3665], ["Ga", 0.6667, 0.8333, 0.3665], ["Ga", 0.5, 0.0, 0.3665], ["Ga", 0.6667, 0.3333, 0.3665], ["Ga", 0.8333, 0.6667, 0.3665], ["Ga", 0.8333, 0.1667, 0.3665], ["N", 0.1667, 0.6667, 0.3532], ["N", 0.3333, 1.0, 0.3532], ["N", 0.1667, 0.1667, 0.3532], ["N", 0.3333, 0.5, 0.3532], ["N", 0.5, 0.8333, 0.3532], ["N", 0.5, 0.3333, 0.3532], ["N", 0.6667, 0.6667, 0.3532], ["N", 0.8333, 1.0, 0.3532], ["N", 0.6667, 0.1667, 0.3532], ["N", 0.8333, 0.5, 0.3532], ["N", 0.0, 0.8333, 0.3532], ["N", 1.0, 0.3333, 0.3532], ["H", 0.3333, 1.0, 0.332], ["H", 0.1667, 0.1667, 0.332], ["H", 0.3333, 0.5, 0.332], ["H", 0.5, 0.8333, 0.332], ["H", 0.6667, 0.6667, 0.332], ["H", 0.6667, 0.1667, 0.332], ["H", 0.8333, 0.5, 0.332], ["H", 0.0, 0.8333, 0.332], ["H", 1.0, 0.3333, 0.332], ["Ga", 0.9992, 0.4946, 0.9974], ["Ga", 0.1659, 0.8324, 0.0014], ["Ga", 0.0018, 0.9978, 0.0037], ["Ga", 0.1629, 0.3218, 0.0007], ["Ga", 0.3318, 0.6554, 0.9999], ["Ga", 0.3299, 0.1574, 0.0006], ["Ga", 0.5012, 0.4895, 0.002], ["Ga", 0.6564, 0.8197, 0.9941], ["Ga", 0.4961, 0.9917, 0.9983], ["Ga", 0.673, 0.3254, 0.0032], ["Ga", 0.8389, 0.6614, 0.9968], ["Ga", 0.8338, 0.157, 0.999], ["N", 0.1652, 0.6611, 0.0115], ["N", 0.3338, 0.9935, 0.0148], ["N", 0.1696, 0.164, 0.0155], ["N", 0.3327, 0.4896, 0.0139], ["N", 0.4984, 0.8244, 0.0118], ["N", 0.503, 0.3244, 0.0142], ["N", 0.67, 0.6632, 0.0109], ["N", 0.825, 0.9873, 0.0118], ["N", 0.6666, 0.1544, 0.0132], ["N", 0.8377, 0.4977, 0.0131], ["N", 0.9979, 0.8273, 0.0142], ["N", 0.9965, 0.329, 0.013], ["Ga", 0.1662, 0.6656, 0.0531], ["Ga", 0.334, 0.9996, 0.0542], ["Ga", 0.168, 0.1674, 0.0548], ["Ga", 0.333, 0.4984, 0.054], ["Ga", 0.5007, 0.8326, 0.0527], ["Ga", 0.4999, 0.3319, 0.0543], ["Ga", 0.6686, 0.6682, 0.0524], ["Ga", 0.8304, 0.9977, 0.053], ["Ga", 0.6663, 0.1638, 0.0536], ["Ga", 0.8351, 0.5012, 0.0535], ["Ga", 0.9994, 0.8319, 0.0541], ["Ga", 0.999, 0.3332, 0.0534], ["N", 0.0, 0.5, 0.0671], ["N", 0.1667, 0.8333, 0.0671], ["N", 0.0, 0.0, 0.0671], ["N", 0.1667, 0.3333, 0.0671], ["N", 0.3333, 0.6667, 0.0671], ["N", 0.3333, 0.1667, 0.0671], ["N", 0.5, 0.5, 0.0671], ["N", 0.6667, 0.8333, 0.0671], ["N", 0.5, 0.0, 0.0671], ["N", 0.6667, 0.3333, 0.0671], ["N", 0.8333, 0.6667, 0.0671], ["N", 0.8333, 0.1667, 0.0671], ["Ga", 0.0, 0.5, 0.1077], ["Ga", 0.1667, 0.8333, 0.1077], ["Ga", 0.0, 0.0, 0.1077], ["Ga", 0.1667, 0.3333, 0.1077], ["Ga", 0.3333, 0.6667, 0.1077], ["Ga", 0.3333, 0.1667, 0.1077], ["Ga", 0.5, 0.5, 0.1077], ["Ga", 0.6667, 0.8333, 0.1077], ["Ga", 0.5, 0.0, 0.1077], ["Ga", 0.6667, 0.3333, 0.1077], ["Ga", 0.8333, 0.6667, 0.1077], ["Ga", 0.8333, 0.1667, 0.1077], ["N", 0.1667, 0.6667, 0.121], ["N", 0.3333, 1.0, 0.121], ["N", 0.1667, 0.1667, 0.121], ["N", 0.3333, 0.5, 0.121], ["N", 0.5, 0.8333, 0.121], ["N", 0.5, 0.3333, 0.121], ["N", 0.6667, 0.6667, 0.121], ["N", 0.8333, 1.0, 0.121], ["N", 0.6667, 0.1667, 0.121], ["N", 0.8333, 0.5, 0.121], ["N", 0.0, 0.8333, 0.121], ["N", 1.0, 0.3333, 0.121], ["Ga", 0.1667, 0.6667, 0.1616], ["Ga", 0.3333, 1.0, 0.1616], ["Ga", 0.1667, 0.1667, 0.1616], ["Ga", 0.3333, 0.5, 0.1616], ["Ga", 0.5, 0.8333, 0.1616], ["Ga", 0.5, 0.3333, 0.1616], ["Ga", 0.6667, 0.6667, 0.1616], ["Ga", 0.8333, 1.0, 0.1616], ["Ga", 0.6667, 0.1667, 0.1616], ["Ga", 0.8333, 0.5, 0.1616], ["Ga", 0.0, 0.8333, 0.1616], ["Ga", 1.0, 0.3333, 0.1616], ["N", 0.0, 0.5, 0.1749], ["N", 0.1667, 0.8333, 0.1749], ["N", 0.0, 0.0, 0.1749], ["N", 0.1667, 0.3333, 0.1749], ["N", 0.3333, 0.6667, 0.1749], ["N", 0.3333, 0.1667, 0.1749], ["N", 0.5, 0.5, 0.1749], ["N", 0.6667, 0.8333, 0.1749], ["N", 0.5, 0.0, 0.1749], ["N", 0.6667, 0.3333, 0.1749], ["N", 0.8333, 0.6667, 0.1749], ["N", 0.8333, 0.1667, 0.1749], ["Ga", 0.0, 0.5, 0.2155], ["Ga", 0.1667, 0.8333, 0.2155], ["Ga", 0.0, 0.0, 0.2155], ["Ga", 0.1667, 0.3333, 0.2155], ["Ga", 0.3333, 0.6667, 0.2155], ["Ga", 0.3333, 0.1667, 0.2155], ["Ga", 0.5, 0.5, 0.2155], ["Ga", 0.6667, 0.8333, 0.2155], ["Ga", 0.5, 0.0, 0.2155], ["Ga", 0.6667, 0.3333, 0.2155], ["Ga", 0.8333, 0.6667, 0.2155], ["Ga", 0.8333, 0.1667, 0.2155], ["N", 0.1667, 0.6667, 0.2287], ["N", 0.3333, 1.0, 0.2287], ["N", 0.1667, 0.1667, 0.2287], ["N", 0.3333, 0.5, 0.2287], ["N", 0.5, 0.8333, 0.2287], ["N", 0.5, 0.3333, 0.2287], ["N", 0.6667, 0.6667, 0.2287], ["N", 0.8333, 1.0, 0.2287], ["N", 0.6667, 0.1667, 0.2287], ["N", 0.8333, 0.5, 0.2287], ["N", 0.0, 0.8333, 0.2287], ["N", 1.0, 0.3333, 0.2287], ["H", 0.3333, 1.0, 0.2499], ["H", 0.1667, 0.1667, 0.2499], ["H", 0.3333, 0.5, 0.2499], ["H", 0.5, 0.8333, 0.2499], ["H", 0.6667, 0.6667, 0.2499], ["H", 0.6667, 0.1667, 0.2499], ["H", 0.8333, 0.5, 0.2499], ["H", 0.0, 0.8333, 0.2499], ["H", 1.0, 0.3333, 0.2499], ["O", 0.3262, 0.6774, 0.8308], ["O", 0.6349, 0.8985, 0.7149], ["N", 0.8401, 0.6851, 0.6225], ["O", 0.3309, 0.7423, 0.9145], ["O", 0.5, 0.5477, 0.6185], ["Si", 0.3261, 0.9972, 0.9503], ["O", 0.8072, 0.0669, 0.874], ["O", 0.6892, 0.3224, 0.9646], ["O", 0.0775, 0.7154, 0.9183], ["O", 0.3474, 0.5054, 0.6748], ["O", 0.4836, 0.9967, 0.6163], ["Ga", 0.5227, 0.3332, 0.742], ["Si", 0.4822, 0.0461, 0.7701], ["N", 0.3503, 0.1517, 0.9621], ["O", 0.6112, 0.6229, 0.7202], ["Si", 0.9969, 0.9783, 0.6864], ["O", 0.3155, 0.1395, 0.8433], ["Ga", 0.2168, 0.078, 0.7598], ["Si", 0.0485, 0.801, 0.7859], ["Si", 0.9118, 0.2206, 0.8872], ["N", 0.2992, 0.4671, 0.8703], ["O", 0.8749, 0.2679, 0.8152], ["O", 0.3106, 0.6512, 0.6202], ["N", 0.9251, 0.9375, 0.7186], ["O", 0.9783, 0.3391, 0.8636], ["Ga", 0.4861, 0.8504, 0.9371], ["Si", 0.9466, 0.5978, 0.9365], ["Ga", 0.8405, 0.5275, 0.6395], ["Si", 0.9908, 0.3432, 0.7296], ["Si", 0.8039, 0.8703, 0.7876], ["O", 0.9268, 0.8323, 0.7957], ["O", 0.3446, 0.8473, 0.6631], ["Ga", 0.676, 0.0731, 0.7302], ["Ga", 0.1299, 0.3107, 0.7828], ["N", 0.9121, 0.9315, 0.9203], ["O", 0.1319, 0.8896, 0.7591], ["O", 0.7041, 0.8554, 0.8124], ["O", 0.2145, 0.1132, 0.7963], ["O", 0.5824, 0.9744, 0.9034], ["O", 0.0628, 0.8905, 0.6732], ["Si", 0.2289, 0.3416, 0.8959], ["Ga", 0.4883, 0.196, 0.6953], ["N", 0.6594, 0.1523, 0.7641], ["N", 0.8858, 0.1729, 0.7226], ["O", 0.6305, 0.6847, 0.6721], ["O", 0.0367, 0.5458, 0.8305], ["N", 0.1316, 0.1839, 0.7464], ["O", 0.8537, 0.9368, 0.6688], ["Si", 0.0086, 0.3868, 0.8312], ["O", 0.8321, 0.5711, 0.6749], ["Ga", 0.5152, 0.3037, 0.9528], ["O", 0.2979, 0.2396, 0.891], ["Ga", 0.0182, 0.8538, 0.6362], ["Ga", 0.6746, 0.159, 0.6516], ["Si", 0.9438, 0.0708, 0.74], ["N", 0.6024, 0.7783, 0.9519], ["N", 0.8713, 0.0358, 0.7726], ["Ga", 0.7338, 0.7863, 0.9233], ["O", 0.5103, 0.4636, 0.9638], ["O", 0.1218, 0.2981, 0.9636], ["Ga", 0.816, 0.1775, 0.7831], ["O", 0.4123, 0.1422, 0.7523], ["Si", 0.5723, 0.6196, 0.7536], ["Ga", 0.9771, 0.3514, 0.6396], ["Ga", 0.5955, 0.1504, 0.9019], ["N", 0.4737, 0.1389, 0.6558], ["O", 0.7139, 0.7516, 0.7642], ["Si", 0.3641, 0.7309, 0.7465], ["Ga", 0.8286, 0.3053, 0.9452], ["Ga", 0.7299, 0.8116, 0.7033], ["N", 0.8885, 0.6788, 0.9586], ["O", 0.1539, 0.4043, 0.7119], ["O", 0.4378, 0.6388, 0.758], ["O", 0.8312, 0.5034, 0.9132], ["O", 0.3506, 0.2268, 0.6198], ["Ga", 0.4708, 0.5771, 0.9415], ["Ga", 0.3309, 0.5077, 0.6358], ["Si", 0.0383, 0.5437, 0.7589], ["Ga", 0.9988, 0.8677, 0.9463], ["N", 0.1562, 0.3444, 0.626], ["N", 0.9961, 0.4829, 0.9539], ["Ga", 0.7827, 0.9943, 0.6409], ["N", 0.0194, 0.0137, 0.6216], ["O", 0.6337, 0.9839, 0.6623], ["Ga", 0.1469, 0.1774, 0.6384], ["Ga", 0.4833, 0.8792, 0.6915], ["O", 0.5313, 0.0603, 0.7054], ["Ga", 0.5162, 0.5032, 0.6892], ["N", 0.0524, 0.2476, 0.9067], ["O", 0.3227, 0.6071, 0.9628], ["O", 0.1664, 0.8598, 0.8141], ["N", 0.9604, 0.4796, 0.7262], ["Ga", 0.5405, 0.7825, 0.8313], ["Si", 0.4132, 0.2331, 0.8698], ["Ga", 0.1767, 0.6775, 0.64], ["Si", 0.4989, 0.286, 0.6376], ["O", 0.2985, 0.4467, 0.9233], ["Si", 0.3687, 0.9628, 0.6401], ["O", 0.5636, 0.2883, 0.9174], ["Si", 0.6419, 0.9443, 0.8736], ["O", 0.5393, 0.4046, 0.8684], ["O", 0.687, 0.8393, 0.6184], ["Ga", 0.6594, 0.4677, 0.902], ["N", 0.165, 0.3926, 0.8179], ["N", 0.4615, 0.9727, 0.9596], ["N", 0.9947, 0.5185, 0.6231], ["O", 0.2046, 0.6352, 0.7581], ["N", 0.8253, 0.1724, 0.6247], ["O", 0.1421, 0.5497, 0.6691], ["O", 0.423, 0.0546, 0.8013], ["O", 0.0333, 0.0244, 0.9669], ["Si", 0.287, 0.048, 0.8157], ["Ga", 0.2199, 0.2675, 0.7117], ["Si", 0.233, 0.8037, 0.9039], ["O", 0.4804, 0.5836, 0.8321], ["O", 0.541, 0.4681, 0.765], ["O", 0.839, 0.1537, 0.9595], ["O", 0.1732, 0.877, 0.9634], ["N", 0.1942, 0.8555, 0.6242], ["N", 0.3502, 0.7043, 0.7103], ["O", 0.1197, 0.15, 0.6795], ["Ga", 0.985, 0.1192, 0.9401], ["O", 0.8259, 0.3217, 0.6681], ["Ga", 0.8288, 0.4459, 0.6989], ["O", 0.5609, 0.947, 0.8461], ["Si", 0.3077, 0.5159, 0.8367], ["N", 0.4355, 0.8931, 0.7567], ["Si", 0.249, 0.5566, 0.6932], ["Ga", 0.1635, 0.4623, 0.946], ["O", 0.6492, 0.3393, 0.7142], ["O", 0.7978, 0.2437, 0.9075], ["Ga", 0.5041, 0.5708, 0.8744], ["O", 0.2124, 0.805, 0.871], ["N", 0.0134, 0.3692, 0.7652], ["O", 0.5351, 0.4079, 0.6589], ["O", 0.2997, 0.9648, 0.9167], ["Ga", 0.1836, 0.7168, 0.8388], ["O", 0.4979, 0.1498, 0.8728], ["N", 0.602, 0.5989, 0.9097], ["O", 0.9881, 0.6344, 0.7778], ["N", 0.4073, 0.3154, 0.7088], ["O", 0.612, 0.783, 0.8723], ["Ga", 0.6741, 0.6817, 0.6361], ["O", 0.6478, 0.3464, 0.6196]]}, "definitions": "The barrier for holes is the channel's valence edge less the insulator's, and that for electrons is the insulator's conduction edge less the channel's. By our own rule, the glass's valence edge passes over one filled level for every 20 anions, which in oxides usually puts it 0.2 to 0.7 eV under the highest, and with nitrogen can put it further. Its conduction edge passes over up to as many empty levels that are spread over fewer than ten atoms.", "run_times": ["r²SCAN and HSE06 on the channel's crystal (4 atoms): 11 s on 16 vCPUs (Intel Xeon).", "melt, quench and vibrations of the glass with PET-MAD, 6 runs (124 atoms): 1,960 to 2,865 s each on 4 vCPUs (AMD EPYC).", "r²SCAN relaxation of the glass in the DFT code, 6 runs (124 atoms): 191 to 854 s each on 16 vCPUs (AMD EPYC, Intel Xeon).", "levels of the glass in the DFT code, once with HSE06 and twice with dielectric-dependent PBE0, 6 runs (124 atoms): 602 to 802 s each on 16 vCPUs (Intel Xeon).", "melt and quench of the insulator on the channel with PET-MAD, 10 runs (312 atoms): 718 to 1,757 s each on 16 vCPUs (AMD EPYC, Intel Xeon).", "r²SCAN relaxation of the stack in the DFT code, 10 runs (402 atoms): 691 to 1,181 s each on 16 vCPUs (AMD EPYC, Intel Xeon)."]}